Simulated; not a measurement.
{"formula": "Ag5IO6", "space_group": "R-3c", "property": "an insulator's optical gap, which is its quasiparticle gap less the exciton's binding", "method": {"name": "G₀W₀ with the Wannier–Mott model, starting from the crystal as relaxed in r²SCAN", "program": "dft", "as_run": ["Optical gap by G₀W₀, with the Wannier–Mott model in place of the Bethe–Salpeter equation, in the DFT code, from r²SCAN's states on its structure from r²SCAN. Spin–orbit coupling, phonons and the ions' screening are left out."], "by_quantity": ["optical gap: G₀W₀ and the Wannier–Mott model, for the lowest exciton, which may be dark or indirect; with the binding by the Wannier–Mott model"], "in_general": "The lowest singlet exciton's binding energy is taken off G₀W₀'s gap from r²SCAN, which copper can make 1 eV too low. Spin–orbit coupling, phonons and the ions' screening are left out. The result missed 45 measured optical gaps above 3 eV by 0.4 eV on average, against HSE06's 0.8. It was 0.3 eV too high in d⁰ and f⁰ oxides under 5 eV, probably partly because our basis is incomplete, and averaged 0.3 too low above 5 eV. The DFT code calculates the quasiparticle levels and solves the equation. Our own scripts extrapolate both in k-points and basis, subtract the binding from the gap, and use the Wannier–Mott formula for an exciton that is too wide.", "caveats": ["No parameter was fitted to measurement, but r²SCAN is G₀W₀'s usual start here because it came nearest to measured gaps in tests, which may have included this crystal."]}, "notes": ["Optical gap by G₀W₀, with the Wannier–Mott model in place of the Bethe–Salpeter equation, in the DFT code, from r²SCAN's states on its structure from r²SCAN. Spin–orbit coupling, phonons and the ions' screening are left out."], "caution": "Some of these results are doubtful; see the notes after them.", "structure": {"cell": {"a": 5.9, "c": 32.557}, "sites": [["Ag", "12c", 0, 0, 0.1486], ["Ag", "18e", 0.2962, 0, 0.25], ["I", "6b", 0, 0, 0], ["O", "36f", 0.051, 0.2873, 0.4666]], "relaxed_in": "r²SCAN", "starting_structure": "a measured one from the Crystallography Open Database"}, "values": {"optical_gap_by_G₀W₀_and_the_Wannier–Mott_model_in_eV": "0.95 (with the binding by the Wannier–Mott model)", "energy_of_the_lowest_direct_exciton_by_G₀W₀_and_the_Wannier–Mott_model_in_eV": 0.97, "excess_of_the_least_direct_gap_over_the_band_gap_by_G₀W₀_before_the_exciton_in_eV": 0.02, "binding_energy_of_the_exciton_that_the_optical_gap_counts_in_eV": "0.18 (by the Wannier–Mott model)", "band_gap_by_G₀W₀_before_the_exciton_in_eV": 1.13, "is_found_to_have_a_dark_or_weak_lowest_exciton_with_no_bright_line_within_0.4_eV_(counted_as_no_if_its_brightness_isn't_calculated)": false}, "notes_on_the_results": {"notes": ["Band gap by G₀W₀: 1.13 eV, indirect, from the zone-boundary point k = (0, 0.5, 1) to Γ. The least direct gap is 1.15 eV, at Γ. Other k-points, in another valley or along a flat band, lie so near an edge in energy that whether the gap is direct is too close to tell. Taken at face value, the valence band is about as high at a point near k = (0.29, 0.01, 0.07) as at the zone-boundary point k = (0, 0.5, 1). Here k is in the reciprocal axes of the conventional cell.", "The exciton is too wide for the equation's k-meshes, so its binding there isn't settled. The Wannier–Mott model stands in, with r²SCAN's masses and an electronic permittivity of 6.43 by perturbation theory. It gives a binding energy of 0.18 eV. The exciton's brightness isn't calculated.", "Optical gap: 0.95 eV, with a numerical error of about 0.11 eV. The binding energy is taken off the band gap, which lies a little under the least direct one."], "on_the_method": {"caveats": ["The exciton is too wide for the equation's k-meshes, so its binding there isn't settled. The Wannier–Mott model stands in, with r²SCAN's masses and an electronic permittivity of 6.43 by perturbation theory. It gives a binding energy of 0.18 eV."], "uncertainty_of_the_calculation": {"optical gap": "0.11 eV"}}}, "run_times": {"this_calculation": ["G₀W₀@r²SCAN quasiparticle energies with their ground state, 2 runs (24 atoms, 4 k-points): 53 s (891 bands, 100 eV screening cutoff) and 96 s (947 bands, 105 eV screening cutoff) on 4 vCPUs (Intel Xeon).", "G₀W₀@r²SCAN quasiparticle energies with their ground state, 2 runs (24 atoms): 29 s (25 k-points, 891 bands, 100 eV screening cutoff) and 40 s (4 k-points, 1,722 bands, 165 eV screening cutoff) on 16 vCPUs (Intel Xeon).", "G₀W₀@r²SCAN quasiparticle energies with their ground state (24 atoms, 4 k-points, 3,262 bands, 260 eV screening cutoff): 56 s on 60 vCPUs (AMD EPYC).", "r²SCAN single point with band energies, 3 runs (24 atoms): from 11 s (81 k-points, bands at 4 k-points) to 37 s (49 k-points, bands at 9 k-points) on 4 vCPUs, summing to 61 s.", "r²SCAN single point with band energies, 2 runs (24 atoms, 196 k-points): 11 s (bands at 53 k-points) and 18 s (bands at 8 k-points) on 16 vCPUs.", "r²SCAN DFPT permittivity and Born charges with their ground state (24 atoms, 256 k-points, 256-point k-mesh for the field's response in a reduced basis): 17 min on 32 vCPUs (Intel Xeon).", "BSE@r²SCAN singlet and triplet excitons with their ground state and RPA screening, 4 runs (24 atoms, 19 valence and 2 conduction bands, 263 empty bands in the screening, 50 eV screening cutoff): from 60 s (25 k-points) to 3.9 min (50 k-points) on 16 vCPUs (Intel Xeon), summing to 8.3 min.", "r²SCAN+SOC single point with band energies, 2 runs (24 atoms, 49 k-points): 15 s (bands at 9 k-points) and 55 s (with a search for the band edges over many further k-points) on 16 vCPUs.", "Together these used 13 vCPU-hours."]}}